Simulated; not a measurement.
{"formula": "FeCu3Zn4", "space_group": "P4/mmm", "property": "electric field gradients and quadrupole couplings", "method": {"name": "r²SCAN", "program": "dft", "known_error": "In our tests on 74 crystals, none a known magnet or with a U, 83 quadrupole couplings lay typically 10% from the measured ones, but small ones can be far off, and in four salts with nearly degenerate d orbitals Fe's Mössbauer splittings were mostly 1.6 to 3 times too large."}, "notes": ["The gradients are for atoms at rest. Vzz is the tensor's principal value of largest size. A coupling is the size of eQVzz/h, for the isotope's tabulated quadrupole moment Q (Stone, IAEA, INDC(NDS)-0833, 2021). A site's number counts its element's sites in the structure's order.", "The gradients are those of the magnetic state, whose order, uneven filling of the orbitals or slight distortion can give a site a gradient or an asymmetry that the structure's symmetry forbids. Where it makes a site's atoms differ, the largest is given. An NQR line leaves out the hyperfine field of that order, which would split it.", "The remaining notes are on the crystal's structure and ground state.", "r²SCAN puts the magnetic metals Cr, Fe and Co too low in energy beside many of their compounds, so one that has been made can seem unstable, most of all where that element is among its competing phases.", "r²SCAN can give a metal moments that are too large, or that the real one lacks, and can choose the wrong order."], "caution": "Some of these results are doubtful; see the notes after them.", "structure": {"cell": {"a": 2.638, "c": 14.35}, "sites": [["Fe", "1a", 0, 0, 0], ["Cu", "1b", 0, 0, 0.5], ["Cu", "2g", 0, 0, 0.2529], ["Zn", "2h", 0.5, 0.5, 0.1287], ["Zn", "2h", 0.5, 0.5, 0.3763]], "relaxed_in": "r²SCAN", "starting_structure": "a calculated one from the Alexandria database"}, "values": {"sites": {"Fe": {"Vzz_1e21_V_per_m2": 5.13, "asymmetry": 0.0}, "Cu1": {"Vzz_1e21_V_per_m2": 1.85, "asymmetry": 0.0, "Vzz_axis": "along c", "isotope": "63Cu", "quadrupole_coupling_size_MHz": 9.84, "highest_NQR_line_MHz": 4.92}, "Cu2": {"Vzz_1e21_V_per_m2": 1.74, "asymmetry": 0.0, "Vzz_axis": "along c", "isotope": "63Cu", "quadrupole_coupling_size_MHz": 9.27, "highest_NQR_line_MHz": 4.63}, "Zn1": {"Vzz_1e21_V_per_m2": -1.56, "asymmetry": 0.0, "isotope": "67Zn", "quadrupole_coupling_size_MHz": 4.61, "highest_NQR_line_MHz": 1.38}, "Zn2": {"Vzz_1e21_V_per_m2": -0.65, "asymmetry": 0.0, "isotope": "67Zn", "quadrupole_coupling_size_MHz": 1.93, "highest_NQR_line_MHz": 0.579}}}, "ground_state": {"method": "r²SCAN", "program": "dft", "energy_above_hull_meV_per_atom": 31, "magnetic_order": "antiferromagnetic", "kind_of_order_is_decided_in_this_method": false}, "notes_on_the_results": {"notes": ["By Löwdin's projections, Cu1's d orbitals hold 9.82 electrons, and dxy + dx²−y² − (dxz + dyz)/2 − dz² is 0.00, with z along the axis of Vzz; Cu2's d orbitals hold 9.82 electrons, and dxy + dx²−y² − (dxz + dyz)/2 − dz² is 0.00, with z along the axis of Vzz. These counts move charge from anions to cations, so they compare only between sites with like neighbours, and to about 0.03 electron. A positive imbalance makes Vzz more positive, but uneven p orbitals, which aren't counted, often outweigh it.", "At Fe, Zn1 and Zn2, a coarser mesh of k-points may change the gradient by up to a quarter, or by 0.04 × 10²¹ V/m² where it is small.", "The remaining notes are on the crystal's structure and ground state.", "The magnetic order is undecided, since the lowest states are too close to rank with confidence."]}, "run_times": {"this_property": ["r²SCAN single point with electric field gradients, 2 runs (16 atoms, spin-polarised): 34 s (450 k-points) and 44 s (1,156 k-points) on 16 vCPUs (AMD EPYC).", "r²SCAN single point (16 atoms, 450 k-points, spin-polarised): 40 s on 16 vCPUs (AMD EPYC).", "Together these used 31 vCPU-minutes."]}}